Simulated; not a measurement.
{"formula": "C13H16N2O3Pd", "space_group": "P-1", "property": "effective masses", "method": {"name": "r²SCAN+rVV10 without spin–orbit coupling or phonons, as the bare bands' conductivity masses, averaged over each edge's carriers at 300 K", "program": "The DFT code and BoltzTraP2 26.3.1"}, "notes": ["A carrier's mass is the harmonic mean over directions.", "The distance to the next band is the least at one k-point, among the states within 0.1 eV of the edge.", "A density-of-states mass gives the effective density of states at 300 K, and can lie under the conductivity mass where a band isn't parabolic.", "Coordinates of k are in the reciprocal axes of the conventional cell.", "The remaining notes are on the crystal's structure and ground state.", "In a crystal of molecules, the gap in r²SCAN+rVV10 was typically 35 to 45% narrower than by G₀W₀ in our tests."], "caution": "Some of these results are doubtful; see the notes after them.", "structure": {"cell": {"a": 7.549, "b": 8.773, "c": 10.55, "alpha": 85.49, "beta": 107.75, "gamma": 109.1}, "sites": [["N", "2i", 0.2003, 0.0539, 0.1725], ["N", "2i", 0.2358, 0.4634, 0.4683], ["H", "2i", 0.0451, 0.618, 0.8542], ["H", "2i", 0.0711, 0.2699, 0.9816], ["H", "2i", -0.0049, 0.3062, 0.5921], ["H", "2i", 0.1126, 0.2837, 0.8235], ["H", "2i", 0.0828, 0.141, 0.5898], ["H", "2i", 0.1322, 0.8495, 0.5327], ["H", "2i", 0.0984, 0.6787, 0.1616], ["H", "2i", 0.2123, 0.5499, 0.988], ["H", "2i", 0.2075, 0.9856, 0.7737], ["H", "2i", 0.2378, 0.5109, 0.5551], ["H", "2i", 0.2592, 0.7564, 0.9608], ["H", "2i", 0.3466, 0.1092, 0.9189], ["H", "2i", 0.3799, 0.7636, 0.5211], ["H", "2i", 0.44, -0.0256, 0.8642], ["H", "2i", 0.4491, 0.0215, 0.6076], ["H", "2i", 0.4753, 0.3818, 0.869], ["Pd", "2i", 0.3115, 0.2986, 0.2327], ["C", "2i", 0.0005, 0.7513, 0.1257], ["C", "2i", 0.0114, 0.2229, 0.5286], ["C", "2i", 0.1116, 0.9193, 0.1518], ["C", "2i", 0.129, 0.3102, 0.4387], ["C", "2i", 0.1984, 0.6386, 0.9102], ["C", "2i", 0.3159, 0.6327, 0.8185], ["C", "2i", 0.3555, 0.058, 0.8308], ["C", "2i", 0.3448, 0.5715, 0.3932], ["C", "2i", 0.3903, 0.526, 0.2857], ["C", "2i", 0.4099, 0.7339, 0.4336], ["C", "2i", 0.4527, 0.1875, 0.7493], ["C", "2i", 0.4918, 0.1472, 0.6374], ["C", "2i", 0.4916, 0.6495, 0.2167], ["O", "2i", 0.1208, 0.2327, 0.3405], ["O", "2i", 0.2329, 0.6032, 0.6978], ["O", "2i", 0.5003, 0.6614, 0.8775]], "relaxed_in": "r²SCAN+rVV10", "starting_structure": "a measured one from the Crystallography Open Database"}, "values": {"electron_mass_mₑ": 6.5, "electron_masses_by_direction_mₑ": {"at 6° from a": 2.9, "at 9° from [111]": 13, "at 21° from [01−1]": 22}, "electron_density_of_states_mass_mₑ": 6.8, "effective_density_of_conduction_states_at_300_K_per_cm3": 4.5e+20, "conduction_bottom_at": "near k = (0, −0.2, 0.15)", "distance_to_the_next_conduction_band_eV": 0.02, "hole_mass_mₑ": 7.4, "hole_masses_by_direction_mₑ": {"at 22° from the normal to the ac plane": 4.5, "at 17° from [101]": 6.4, "at 19° from a": 38}, "hole_density_of_states_mass_mₑ": 5.2, "effective_density_of_valence_states_at_300_K_per_cm3": 3e+20, "valence_top_at": "zone-boundary point k = (0, 0, 0.5)", "distance_to_the_next_valence_band_eV": 0.15}, "ground_state": {"method": "r²SCAN+rVV10", "program": "dft", "energy_above_hull_meV_per_atom": 173, "magnetic_order": "none"}, "notes_on_the_results": {"notes": ["HSE06 puts the conduction bottom at Γ, so the electrons' masses may differ from these.", "The remaining notes are on the crystal's structure and ground state.", "Its volume ends 9% smaller and its cell's b ends 7% shorter than in the measured structure from which it began. The calculation leaves out thermal and zero-point expansion."], "on_the_method": {"known_error": "We have no test on crystals of molecules or on bands as narrow as its electrons' and holes', whose masses depend strongly on the functional, and whose real carriers often hop as small polarons."}}, "run_times": {"this_property": ["r²SCAN+rVV10 single point with band energies, 5 runs (70 atoms, 18 k-points): from 18 s (bands at 1 k-point) to 2.1 min (bands at 294 k-points) on 16 vCPUs (Intel Xeon), summing to 5.9 min.", "BoltzTraP2, band interpolation and Boltzmann transport (70 atoms, 8 bands, 310 irreducible k-points): 2 s on 4 vCPUs (AMD EPYC).", "Together these used 94 vCPU-minutes."]}}